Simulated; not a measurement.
{"formula": "Mg3NbPd4", "space_group": "P4/mmm", "property": "plasma frequency and Fermi velocity", "method": {"name": "r²SCAN", "program": "The DFT code and BoltzTraP2 26.3.1", "known_error": "In our tests on 28 metals, its plasma frequencies missed the measured ones by 13% in the median and were mostly too high, most of all in the magnets Fe and FeSn, at 1.7 and 2.6 times the measured."}, "notes": ["BoltzTraP2 interpolated the bands from 2640 irreducible k-points. The sums over the Fermi surface are at 300 K, without spin–orbit coupling. The plasma frequency is Drude's, unscreened. All electrons are taken to have one mean free path λ, which isn't calculated. Correlations that make electrons heavier are left out."], "values": {"plasma_frequency_eV": 5.25, "rms_fermi_velocity_1e5_m_per_s": 6.43, "resistivity_times_mean_free_path_1e-16_ohm_m2": 12.4, "lowest_plasma_frequency_eV": 4.99, "highest_plasma_frequency_eV": 5.73, "resistivity_times_mean_free_path_along_best_axis_1e-16_ohm_m2": 11.1, "resistivity_times_mean_free_path_along_worst_axis_1e-16_ohm_m2": 13.1}, "structure": {"cell": {"a": 2.958, "c": 14.382}, "sites": [["Mg", "1a", 0, 0, 0], ["Mg", "2g", 0, 0, 0.2438], ["Nb", "1b", 0, 0, 0.5], ["Pd", "2h", 0.5, 0.5, 0.1218], ["Pd", "2h", 0.5, 0.5, 0.3675]], "relaxed_in": "r²SCAN", "starting_structure": "a calculated one from the Alexandria database"}, "ground_state": {"method": "r²SCAN", "program": "dft", "energy_above_hull_meV_per_atom": 31, "magnetic_order": "none"}, "notes_on_the_results": {"notes": ["The plasma frequency is 4.99 eV in the ab plane and 5.73 along c, with a root mean square of 5.25. On their own k-mesh, these sums have 0.40 states per eV and atom at the Fermi level.", "The resistivity times λ is 13.1 × 10⁻¹⁶ Ω m² in the ab plane and 11.1 along c, with a harmonic mean of 12.4."]}, "run_times": {"this_property": ["r²SCAN single point with band energies, 2 runs (8 atoms, 507 k-points): 16 s (bands at 77 k-points) and 21 s (bands at 162 k-points) on 4 vCPUs (AMD EPYC).", "r²SCAN single point with band energies, 8 runs (8 atoms, 507 k-points): from 9 s (bands at 320 k-points) to 19 s (bands at 1,020 k-points) on 16 vCPUs (AMD EPYC), summing to 1.7 min.", "BoltzTraP2, band interpolation and Boltzmann transport, 5 runs (8 atoms, 8 bands): from 11 s (77 irreducible k-points) to 74 s (2,640 irreducible k-points) on 4 vCPUs (AMD EPYC), summing to 2.2 min.", "Together these used 39 vCPU-minutes."]}}